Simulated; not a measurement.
{"formula": "C12H40As2Mn3N8S8", "space_group": "P-1", "property": "Bader charges", "method": {"name": "r²SCAN+rVV10, with Bader's analysis of the density", "program": "our DFT code", "known_error": "In our tests on over 100 crystals, our DFT code's and VASP's mean charges of an element differed by 0.01 e in the median, and by about 0.3 e at most, in perchlorates, where our DFT code's match a calculation with all the electrons."}, "notes": ["Sites are numbered by element in the order of the structure's list, and are given only where an element's atoms differ by 0.05 e or more.", "A Bader charge is not an oxidation state: in a salt it's usually smaller, and in an alloy it also counts how the atoms share the space.", "Our own script averages the atoms' charges, and gives any maximum of the density on a bond between two like atoms of a non-metal or metalloid to those atoms.", "The remaining notes are on the crystal's structure and ground state.", "Without a U, the gap in r²SCAN+rVV10 of a compound with moments on an open d shell can be several times too narrow.", "r²SCAN+rVV10 can choose the wrong magnetic order, or give one to a crystal that really has none."], "values": {"mean_charges_e": {"N": -1.18, "H": 0.17, "Mn": 1.37, "C": 0.22, "As": 1.2, "S": -0.83}, "charges_of_unlike_sites_e": {"H1": 0.02, "H2": 0.04, "H3": 0.01, "H4": 0.42, "H5": 0.01, "H6": 0.02, "H7": 0.39, "H8": 0.41, "H9": 0.02, "H10": 0.39, "H11": 0.02, "H12": 0.03, "H13": 0.4, "H14": 0.39, "H15": 0.42, "H16": 0.0, "H17": -0.01, "H18": 0.41, "H19": 0.02, "H20": 0.03, "Mn1": 1.41, "Mn2": 1.34, "C1": 0.34, "C2": 0.37, "C3": 0.33, "C4": -0.04, "C5": 0.37, "C6": -0.04, "S1": -0.85, "S2": -0.78, "S3": -0.84, "S4": -0.85}, "mean_basin_volumes_Å3": {"N": 13.3, "H": 5.9, "Mn": 11.6, "C": 8.2, "As": 13.8, "S": 30.7}}, "structure": {"cell": {"a": 6.904, "b": 10.341, "c": 10.661, "alpha": 87.32, "beta": 87.09, "gamma": 87.47}, "sites": [["N", "2i", 0.1621, 0.1825, 0.9442], ["N", "2i", 0.2189, 0.7967, 0.4409], ["N", "2i", 0.2399, 0.8563, 0.0196], ["N", "2i", 0.3018, 0.7066, 0.6821], ["H", "2i", 0.0122, 0.7378, 0.1976], ["H", "2i", 0.029, 0.6609, 0.5192], ["H", "2i", 0.0734, 0.3798, 0.8994], ["H", "2i", 0.1022, 0.8412, 0.3993], ["H", "2i", 0.1161, 0.4816, 0.6789], ["H", "2i", 0.125, 0.7125, 0.9211], ["H", "2i", 0.1718, 0.6987, 0.7315], ["H", "2i", 0.2233, 0.2162, 0.0214], ["H", "2i", 0.1919, 0.5964, 0.4022], ["H", "2i", 0.2709, 0.1679, 0.8778], ["H", "2i", 0.2636, 0.5238, 0.0449], ["H", "2i", 0.2626, 0.408, 0.559], ["H", "2i", 0.305, 0.8693, 0.1019], ["H", "2i", 0.3321, 0.8018, 0.3761], ["H", "2i", 0.3442, 0.871, 0.9493], ["H", "2i", 0.3641, 0.4406, 0.7028], ["H", "2i", 0.3551, 0.6284, 0.1516], ["H", "2i", 0.4111, 0.6861, 0.7421], ["H", "2i", 0.4638, 0.6109, 0.5446], ["H", "2i", 0.4495, 0.6296, -0.0065], ["Mn", "1a", 0, 0, 0], ["Mn", "2i", 0.3081, 0.9098, 0.6014], ["C", "2i", 0.0188, 0.2819, 0.8993], ["C", "2i", 0.1666, 0.7249, 0.0174], ["C", "2i", 0.179, 0.6616, 0.4807], ["C", "2i", 0.2616, 0.4772, 0.6333], ["C", "2i", 0.3137, 0.6118, 0.5828], ["C", "2i", 0.3174, 0.6206, 0.0537], ["As", "2i", 0.247, 0.1304, 0.296], ["S", "2i", 0.0121, 0.9697, 0.7476], ["S", "2i", 0.2346, 0.325, 0.2195], ["S", "2i", 0.2984, 0.133, 0.4964], ["S", "2i", 0.4948, 0.0135, 0.2219]], "relaxed_in": "r²SCAN+rVV10", "starting_structure": "a measured one from the Crystallography Open Database"}, "ground_state": {"method": "r²SCAN+rVV10", "program": "our DFT code", "energy_above_hull_meV_per_atom": 67, "magnetic_order": "antiferromagnetic"}, "run_times": {"this_property": ["Our DFT code, r²SCAN+rVV10 single point with Bader charges (146 atoms, 32 k-points, spin-polarised): 7.0 min on 16 vCPUs (AMD EPYC)."]}}